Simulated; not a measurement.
{"formula": "C12H18Br4", "space_group": "Cc", "property": "Bader charges", "method": {"name": "r²SCAN+rVV10, with Bader's analysis of the density", "program": "our DFT code", "known_error": "In our tests on over 100 crystals, our DFT code's and VASP's mean charges of an element differed by 0.01 e in the median, and by about 0.3 e at most, in perchlorates, where our DFT code's match a calculation with all the electrons."}, "notes": ["Sites are numbered by element in the order of the structure's list, and are given only where an element's atoms differ by 0.05 e or more.", "A Bader charge is not an oxidation state: in a salt it's usually smaller, and in an alloy it also counts how the atoms share the space.", "Our own script averages the atoms' charges, and gives any maximum of the density on a bond between two like atoms of a non-metal or metalloid to those atoms.", "The remaining notes are on the crystal's structure and ground state.", "In a crystal of molecules, the gap in r²SCAN+rVV10 was typically 35 to 45% narrower than by G₀W₀ in our tests."], "values": {"mean_charges_e": {"C": 0.0, "H": 0.04, "Br": -0.18}, "charges_of_unlike_sites_e": {"C1": 0.0, "C2": 0.02, "C3": 0.02, "C4": -0.07, "C5": 0.0, "C6": -0.08, "C7": 0.0, "C8": 0.03, "C9": 0.03, "C10": 0.02, "C11": 0.03, "C12": 0.0, "H1": 0.03, "H2": 0.09, "H3": 0.03, "H4": 0.0, "H5": 0.03, "H6": 0.04, "H7": 0.02, "H8": 0.06, "H9": 0.07, "H10": 0.04, "H11": 0.05, "H12": 0.07, "H13": 0.02, "H14": 0.0, "H15": 0.04, "H16": 0.03, "H17": 0.04, "H18": 0.07}, "mean_basin_volumes_Å3": {"C": 8.4, "H": 6.4, "Br": 35.6}}, "structure": {"cell": {"a": 6.545, "b": 31.113, "c": 7.548, "beta": 108.2}, "sites": [["C", "4a", 0, 0.0491, 0], ["C", "4a", 0.0085, 0.0815, 0.685], ["C", "4a", 0.1967, 0.1051, 0.2447], ["C", "4a", 0.2086, 0.1086, 0.7373], ["C", "4a", 0.2106, 0.0658, 0.1306], ["C", "4a", 0.2081, 0.1514, 0.7276], ["C", "4a", 0.3346, 0.1904, 0.0943], ["C", "4a", 0.3914, 0.2121, 0.9366], ["C", "4a", 0.3915, 0.4221, 0.3332], ["C", "4a", 0.4026, 0.1796, 0.7861], ["C", "4a", 0.4097, 0.1286, 0.3313], ["C", "4a", 0.4786, 0.1535, 0.1872], ["H", "4a", 0.0342, 0.3948, 0.899], ["H", "4a", 0.021, 0.017, 0.9513], ["H", "4a", 0.0443, 0.2709, 0.4905], ["H", "4a", 0.0487, 0.34, 0.3345], ["H", "4a", 0.0436, 0.0492, 0.6457], ["H", "4a", 0.0539, 0.1681, 0.6786], ["H", "4a", 0.0766, 0.1268, 0.1556], ["H", "4a", 0.1312, 0.0956, 0.3552], ["H", "4a", 0.1702, 0.1782, 0.043], ["H", "4a", 0.2333, 0.4362, 0.2646], ["H", "4a", 0.2682, 0.2361, 0.8747], ["H", "4a", 0.3184, 0.0707, 0.0474], ["H", "4a", 0.3629, 0.0918, 0.784], ["H", "4a", 0.3642, 0.3899, 0.3804], ["H", "4a", 0.3941, 0.1505, 0.4391], ["H", "4a", 0.3921, 0.4044, 0.0615], ["H", "4a", 0.4161, 0.1984, 0.6675], ["H", "4a", 0.4901, 0.132, 0.0766], ["Br", "4a", 0.2785, 0.3263, 0.7948], ["Br", "4a", 0.2901, 0.46, 0.6397], ["Br", "4a", 0.3119, 0.2344, 0.2777], ["Br", "4a", 0.3645, 0.02, 0.3069]], "relaxed_in": "r²SCAN+rVV10", "starting_structure": "a measured one from the Crystallography Open Database"}, "ground_state": {"method": "r²SCAN+rVV10", "program": "our DFT code", "energy_above_hull_meV_per_atom": 88, "magnetic_order": "none"}, "run_times": {"this_property": ["Our DFT code, r²SCAN+rVV10 single point with Bader charges (68 atoms, 60 k-points): 1.8 min on 16 vCPUs (Intel Xeon)."]}}